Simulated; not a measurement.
{"step": "Mo(CO)* → Mo* + CO*", "face": "tetragonal MoSi₂(110)", "about": "Part of a network of reactions for the thermal atomic layer deposition of MoSi2 on itself. The slab was cut from the crystal at rev-vdW-DF2's lattice (a = 3.215, c = 7.867 Å), and is 6.8 Å thick, with its lowest 50% of atoms held and Mo and Si outermost. In rev-vdW-DF2 its surface energy is 8% above that of the lowest face that was tried, (112), at chemical potentials midway between those of the film's equilibria with its two neighbouring solids. In rev-vdW-DF2's tests of this slab with Cl, CO and an adatom, a finer k-mesh than the energies' moved an energy of adsorption by up to 0.005 eV (0.2%), a wider cell (where the site was the same) by 0.007 eV (0.3%), and more held layers by 0.04 eV (2.1%), where the percentages are of those energies' mean size. The film is taken to be this form of the crystal, though it may grow in another, or be amorphous.", "method": "Plane-wave PAW DFT in our DFT code. rev-vdW-DF2 made the structures and vibrations, from starts that learned potentials proposed, and r²SCAN+rVV10, optB88-vdW and RPBE are single points on those structures. optB88-vdW is close kin to rev-vdW-DF2, so their agreement shows little, and RPBE has no dispersion, so it binds large fragments too weakly. A star marks what is adsorbed. Each fragment is alone in its cell on a clean face, where a film that grows is crowded and rough. Energies are electronic, with no zero-point energy unless they say so. The slab is Mo28Si56, with its lowest 42 atoms held, in a cell of 1.25 nm² by 22.5 Å, with a dipole correction. Its k-mesh is 2×2 shifted for structures and 3×3 for energies, which are extrapolated from a Gaussian smearing of 0.2 eV. Each energy had a search for lower electronic states. rev-vdW-DF2's also tested for a magnet, and the other methods have spin only where it found one. Wavenumbers are with the slab held still, so by the reduced mass the stretch of a bond to one of its atoms is too low, by up to about half where that atom is much the lighter. Reactants and products are each at their lowest found, and apart, from runs that aren't among those timed here. Atoms count as bonded within 1.22 times the sum of their covalent radii plus 0.1 Å, and hollows of different stacking aren't told apart.", "search": "The learned potential PET-MAD began 18 scans and 40 guesses with the bonds half made, and refined the lowest, which it also tried at 24 other places. Another learned potential climbed from 32 copies of the lowest tops. DFT tried 3 of the lowest paths, and a lower one may exist. Moves between sites and conformers are taken to be faster than the step. One calculator jumped between all these structures, which is the likely cause of any warning on its trajectory's energy.", "known_errors": ["Against 15 barriers of small molecules on Ru, Rh, Ir and NiAl, derived from measurements (three are those of functionals that match molecular beams, one of them RPBE), the mean absolute error was 0.41 eV (46% of the mean size) in rev-vdW-DF2, 0.50 (55%) in r²SCAN+rVV10, 0.35 (39%) in optB88-vdW and 0.16 (18%) in RPBE. On average rev-vdW-DF2 put the 7 from the gas 0.56 eV (77%) too low, the 5 splittings on the surface 0.29 eV (31%) too low and the 3 recombinations 0.28 eV (22%) too high. In rev-vdW-DF2, 29 differences between them of over 0.2 eV (0.87 on average) were 58% off, and 86% had the right sign. So rev-vdW-DF2 missed our pass mark (0.2 eV and 25%, with differences under 50% off and 85% right in sign). RPBE met it. Trends between faces are barely tested. No measured case had a halogen, a precursor or a large ligand, or was on Mo or a silicide.", "In all 26 whole reactions that were checked against tabulated enthalpies (of metal halides, carbonyls and RuO₄), all four methods put the way from the gaseous precursor to the film too far uphill, by a mean 1.6 to 1.9 eV a molecule (47% to 57% of the mean size). Their spread doesn't show this error, and how it's shared among the steps is unknown.", "A random 162 steps were searched again on PET-MAD alone, about three times as hard and from another seed. In rev-vdW-DF2 its top was over 0.1 eV lower (about 14% of a typical barrier) in 24, and that much higher in 11. Only 10 of the lower ones were converged saddles that lead to the products, and those were at most 0.5 eV lower.", "As a test of the program alone, VASP made r²SCAN+rVV10 single points on the same structures for 1099 steps of smaller fragments without spin. Its barriers differed from our DFT code's by a mean 0.004 eV (0.6% of their mean size), and by at most 0.03."], "outcome": "The top is a saddle that was converged on DFT's forces, with a negative curvature along its mode. DFT relaxations from its two sides gave the structures before and after it. Those could stop at 0.05 eV/Å, so either may be a shelf and no true minimum.", "top_above_the_reactants_eV": {"rev-vdW-DF2": 0.05, "r²SCAN+rVV10": 0.05, "optB88-vdW": 0.07, "RPBE": -0.02, "range": "0.09 eV, of values near zero (0.02 eV without RPBE)"}, "reaction_energy_eV": {"rev-vdW-DF2": -0.06, "r²SCAN+rVV10": 0.02, "optB88-vdW": -0.04, "RPBE": -0.2, "range": "0.22 eV, of values near zero (0.08 eV without RPBE)", "signs": "too near zero to tell"}, "rates": {"about": "By transition-state theory, at kT/h over the highest in free energy of the top and the two sides, with no tunnelling, diffusion or count of equivalent paths. Where two fragments meet, a constant is per site, and is to be multiplied by both coverages. The adsorbate's atoms vibrate harmonically on a rigid slab, with imaginary modes and those under 50 cm⁻¹ raised to that, which understates the entropy of what is loosely bound.", "°C": [200, 300, 400], "forward": {"rev-vdW-DF2_zero_point_change_to_the_top_eV": 0.0, "rev-vdW-DF2_prefactor_over_the_top_at_300_°C_per_s": "4.9e+12", "log10_rate_constant_per_s": {"rev-vdW-DF2": [12.1, 12.2, 12.3], "r²SCAN+rVV10": [12.1, 12.3, 12.3], "optB88-vdW": [11.9, 12.0, 12.1], "RPBE": [12.9, 12.9, 12.8], "range": [1.0, 0.9, 0.7], "range_without_RPBE": [0.2, 0.3, 0.2]}}, "backward": {"rev-vdW-DF2_zero_point_change_to_the_top_eV": -0.01, "rev-vdW-DF2_prefactor_over_the_top_at_300_°C_per_s": "9.8e+11", "log10_rate_constant_per_s": {"rev-vdW-DF2": [10.9, 11.1, 11.2], "r²SCAN+rVV10": [11.7, 11.8, 11.8], "optB88-vdW": [10.9, 11.1, 11.2], "RPBE": [10.2, 10.5, 10.7], "range": [1.5, 1.3, 1.1], "range_without_RPBE": [0.8, 0.7, 0.6]}}}, "in_rev-vdW-DF2": {"apart": {"Mo(CO)*": "Mo to 2 Mo and 2 Si; C to 1 Mo", "Mo*": "Mo to 2 Mo and 2 Si", "CO*": "C to 1 Mo"}, "along_the_path": {"before": {"eV_against_the_top_on_the_structures_mesh": -0.05, "parting_Mo1–O3_Å": 2.32, "bonded": "Mo to 2 Mo and 2 Si; C to 1 Mo"}, "top": {"eV_against_the_top_on_the_structures_mesh": 0.0, "parting_Mo1–O3_Å": 2.88, "bonded": "Mo to 2 Mo and 2 Si; C to 1 Mo"}, "after": {"eV_against_the_top_on_the_structures_mesh": -0.09, "parting_Mo1–O3_Å": 4.42, "bonded": "Mo to 2 Mo and 2 Si; C to 1 Mo"}}, "at_the_top": {"bonds_to_the_slab_Å": {"Mo1–Si(s)": [2.31, 2.34], "Mo1–Mo(s)": [2.44, 3.24], "C2–Mo(s)": [2.0]}, "own_bonds_Å": {"C2–O3": 1.18}, "bader_charge_e": -0.55, "bader_charges_e": {"Mo1": -0.03, "C2": 0.65, "O3": -1.17}, "work_function_eV": {"clean": 4.45, "with_it": 4.42}, "d_band_centre_of_the_bonded_atoms_when_clean_eV": -0.11, "largest_move_of_a_slab_atom_Å": 0.4, "wavenumbers_cm-1": "44i 76 116 168 239 377 412 448 1771", "structure_Å": "Mo1 0.00 0.00 1.68; C2 0.70 -3.06 1.83; O3 0.60 -2.55 2.89; Si(s) -1.11 1.54 0.31; Si(s) -0.18 -1.42 -0.13; Mo(s) 1.54 0.77 -0.05; Mo(s) -2.63 -0.71 -0.06; Mo(s) 0.77 -3.72 -0.05"}}, "run_times": ["a search for a fragment's poses with the learned potential PET-MAD (87 atoms): 750 s on 16 vCPUs (AMD EPYC).", "a search for a step's saddles with the learned potential PET-MAD (87 atoms): 1,954 s on 16 vCPUs (Intel Xeon).", "rev-vdW-DF2 search for a saddle and its ends in our DFT code, with the learned potential PET-MAD choosing the steps, 2 runs (87 atoms): 595 to 874 s each on 16 vCPUs (AMD EPYC, Intel Xeon).", "rev-vdW-DF2 relaxation of a slab in our DFT code (84 atoms): 23 s on 16 vCPUs (AMD EPYC).", "rev-vdW-DF2 single point on a slab in our DFT code, with a search for lower electronic states, 3 runs (84 to 87 atoms): 35 to 324 s each on 16 vCPUs (AMD EPYC, Intel Xeon).", "r²SCAN+rVV10 single point on a slab in our DFT code, with a search for lower electronic states, 2 runs (84 to 87 atoms): 235 to 251 s each on 16 vCPUs (Intel Xeon).", "optB88-vdW single point on a slab in our DFT code, with a search for lower electronic states, 2 runs (84 to 87 atoms): 48 to 63 s each on 16 vCPUs (AMD EPYC, Intel Xeon).", "RPBE single point on a slab in our DFT code, with a search for lower electronic states, 2 runs (84 to 87 atoms): 55 to 101 s each on 16 vCPUs (AMD EPYC, Intel Xeon).", "searches for saddles and their ends with a learned potential, and not DFT (87 atoms): 35 s on one shared H100.", "rev-vdW-DF2 force constants of an adsorbate by finite differences in our DFT code (87 atoms): 613 s on 16 vCPUs (Intel Xeon)."]}